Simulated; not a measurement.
{"formula": "Mn5Pd4Pt", "space_group": "Pmmm", "property": "magnetocrystalline anisotropy and orbital moments", "method": {"name": "r²SCAN with spin–orbit coupling, in the projected form, by second variation, summed by tetrahedra", "program": "dft", "known_error": "On 20 ferromagnetic metals in our tests, given their measured structures and orders, it had the measured easy direction for 16 and the anisotropy constant within a factor of two for 10, but another order can reverse its sign. r²SCAN has no unique form for spins that can tilt. On 60 random magnets with small cells, in the DFT code but with smearing, older PAW data and coarser k-meshes, the spin–orbit part in its multicollinear form, which we trust less, differed from the projected form's by a median of 21%, and had the other sign for 6. In the projected form, second variation came within 10% of self-consistent runs for 56 of the 58 of those that had both."}, "notes": ["With so heavy an element, second variation can be a third off a self-consistent result.", "The remaining notes are on the crystal's structure and ground state.", "r²SCAN can give a metal moments that are too large, or that the real one lacks, and can choose the wrong order.", "r²SCAN's large moments on Mn made several metals' volumes over 5% too large in our tests."], "values": {"anisotropy_constant_MJ_per_m3": 0.21, "anisotropy_energy_meV_per_magnetic_atom": 0.039, "easy_axis": "c", "hard_axis": "b", "direction_is_clear_of_the_k_point_error": true, "orbital_moments_μB": {"spins along c": {"Mn1": 0.01, "Mn2": 0.009, "Mn3": 0.014}, "spins along a": {"Mn1": 0.01, "Mn2": 0.007, "Mn3": 0.015}}}, "structure": {"cell": {"a": 2.842, "b": 3.633, "c": 14.227}, "sites": [["Mn", "1a", 0, 0, 0], ["Mn", "2q", 0, 0, 0.2], ["Mn", "2q", 0, 0, 0.4006], ["Pd", "2t", 0.5, 0.5, 0.1], ["Pd", "2t", 0.5, 0.5, 0.2995], ["Pt", "1h", 0.5, 0.5, 0.5]], "relaxed_in": "r²SCAN", "starting_structure": "a calculated one from the Alexandria database"}, "ground_state": {"method": "r²SCAN", "program": "dft", "energy_above_hull_meV_per_atom": 0, "magnetic_order": "antiferromagnetic"}, "notes_on_the_results": {"notes": ["In the calculated order, spins are opposed in all of the Mn3–Mn3 pairs at 2.84 Å and in all of the Mn1–Mn1 pairs at 2.84 Å. An element's sites are numbered as they come in the structure. The real crystal's pattern can be another.", "Spin–orbit coupling is added to the collinear state by second variation. In r²SCAN the spin moments within atomic spheres are Mn1 ±4.12, Mn2 ±4.12, Mn3 ±4.08 μB.", "The easiest direction is c. Spins along a cost 0.0390 meV per magnetic atom more, and along b, the hardest, 0.1336. The barrier between the first two is K = 0.213 MJ/m³, to within about 0.031 from the k-points and how they are summed.", "In meV per magnetic atom, the energy along a less that along c is made of +0.0309 from spin–orbit coupling in second variation with smearing, +0.0075 from removing the smearing and +0.0005 from the dipolar fields between the atoms (without a sample's shape). Half the change in each element's spin–orbit energy is Mn −0.0120, Pd −0.0209, Pt +0.0436. That splits what two elements cause together equally between them, and would add up to the first part if second order were exact. Here the shares add up to +0.0107, which is far from it, so they are at best a rough guide to which element causes the anisotropy.", "Orbital moments are means over a site's atoms, projected on orthogonalised (Löwdin) atomic orbitals, in second variation, and positive where parallel to the atom's spin.", "The dipolar part is summed over the spin density of the run without spin–orbit coupling. It leaves out each atom's field on itself, taking an atom to be all the points that lie nearest to it. With touching spheres as the atoms, it would be +0.0006 meV per magnetic atom, in place of +0.0005.", "In its projected form, r²SCAN sees the spin density only along the direction that is being tested, so a tilt of the spins away from that direction has no exchange field.", "The finest k-mesh has 1,120 points. The directions' energies are summed on it by tetrahedra, which have no smearing but converge more slowly with the k-mesh. The density, the spin and orbital moments and the elements' shares have a Gaussian smearing of 0.1 eV. The PAW data and the cutoff, of 627 eV, are the defaults of the DFT code.", "The anisotropy is for 0 K, and includes the dipolar energy. We haven't tested the orbital moments against measurements. The anisotropy belongs to the distorted crystal, and can be quite different in space group P4/mmm, with which the relaxation began.", "The remaining notes are on the crystal's structure and ground state.", "The crystal's relaxation began in space group P4/mmm with 10 atoms in the primitive cell, and didn't keep that symmetry."]}, "run_times": {"this_property": ["r²SCAN single point (20 atoms, 140 k-points, spin-polarised): 43 s on 8 vCPUs (Intel Xeon).", "NumPy and SciPy, dipolar sum over the spin density: 10 s on 8 vCPUs (Intel Xeon).", "r²SCAN single point with force-theorem magnetic anisotropy, continued from the converged state, 2 runs (20 atoms, 140 k-points, spin-polarised): 2.8 min and 7.9 min (1,120-point k-mesh for the non-self-consistent bands) on 8 vCPUs (Intel Xeon).", "Together these used 93 vCPU-minutes."]}}